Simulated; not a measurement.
{"property": "core-level binding energies and their shifts (XPS)", "surface": "InP(100)-(2×2), ending in P dimers with one H each", "species": "The face's own top atoms, with nothing added.", "structure_from": "r²SCAN+rVV10 in our DFT code relaxed it.", "series": ["Core levels of H-ended (100) faces, changing the semiconductor"], "slab": "The slab was cut from the bulk crystal, with 9 atomic layers and a back of P dimers with one H each, which fills its bands. The lowest 4 layers and their H are held. Here its cell has 40 P, 32 In and 8 H in all, on 1.39 nm².", "definition": "A binding energy is the energy that takes one electron out of that atom's core shell, with the other electrons relaxed and the nuclei held, as in the main line of an X-ray photoelectron spectrum (XPS). It counts from the clean face's vacuum level, with the substrate's own lines held where they are on the clean face, as spectra are aligned in practice. A measured spectrum counts from the sample's Fermi level, and so lies several eV lower, so it's the distances between the lines here, the substrate's included, that compare with one. A shift is this line less the other, so that a positive one is a higher binding energy. Its initial-state part is the change in the depth of the shell's Kohn–Sham level without a hole, and its final-state part is the rest, which is negative where the hole is better screened. Satellites, multiplets and vibrations are left out.", "method": "Plane-wave PAW DFT in VASP 6.6.1, in r²SCAN, HSE06 and PBEsol, all on that one structure, with a cutoff of 450 eV, real-space projectors, Gaussian smearing of 0.05 eV, a shifted 2×2 mesh, and the Coulomb kernel cut off across the vacuum. The PAW files are P_GW, In_d and H. Each energy is the difference of two self-consistent total energies, with and without the hole (ΔSCF). The hole is spherical and has no spin, and the rest of the core is frozen. The runs have no spin. The electron leaves the slab. Our own classical correction turns the thin slab, with a hole in every cell, into a thick solid with one hole. It treats the hole as a charge in a layered dielectric (after Komsa and Pasquarello, Phys. Rev. Lett. 110, 095505, 2013), whose permittivity is the slab's own answer to a field in r²SCAN. With a hole the bands' fillings are held, with few or no empty bands, so VASP's warnings of too few bands and of their order are expected. The energy is minimised until a step gains under 3 meV, or for at most 16 steps (twice, if those still gain over 30), in PBEsol from the ground state's orbitals, and then in each other functional from the last one's. That aims at the state which grows out of the ground state, though where the hole pulls an empty level down, electrons can drift into it. HSE06 took one point of that mesh, plus r²SCAN's change from there to the whole mesh. Charges are Bader's, from critic2, and count the hole's own. They're only a rough guide to a shift, since a hole makes its atom's basin swell, and the border between two atoms of one element moves easily. A bond here is a distance within about 0.4 Å of the sum of two covalent radii.", "scale": "The calculation gives only differences, so each functional is made to match one measured line of each element, which no shift depends on: P 2p3/2 at 137.04 eV in PH3 gas (our estimate from the 136.87 eV of Perry et al., 1974, on a later calibration); In 3d5/2 at 443.9 eV from the Fermi level in indium (as given by the X-Ray Data Booklet), with HSE06 made to match r²SCAN on InMe3 gas instead. ", "known_errors": "Our lab check was on bare and ended faces of Si, Ge, diamond and SiC, small organic molecules on Si and Ge, and bare III–V faces. r²SCAN missed 31 measured shifts between two lines of one element in one sample by 0.12 eV on average, or 25% of their mean size (HSE06 by 0.12 eV and PBEsol by 0.14 eV), and by 0.6 at most, and had the right sign in 24 of the 25 of 0.2 eV or more. It missed 6 distances between lines of unlike elements by 0.17 eV on average, or 0.06% (HSE06 by 0.16 eV and PBEsol by 0.24 eV), and by 0.3 at most. In a change of those from one species or surface to another it missed by 0.23 eV, or 25% of the changes' mean size. That met our own marks. It had no case like this one, with such a species on this sort of substrate, so these values' errors may be larger. The scale of In is set in a metallic crystal, and carries over to other materials less well. On such scales r²SCAN's binding energies of gases were off from measurements by -0.1 to +0.1 eV for Sn, -1.2 to -0.3 eV for Ti, -1.1 to -0.3 eV for Cr, +0.3 to +0.4 eV for Fe and +0.2 to +0.9 eV for Co (at most 0.3%), and no other element was tested. A distance between such a line and another element's has that error too, and shifts between like compounds should be surer. On the molecules by which we chose the PAW files, r²SCAN's shifts differed on average from those of all-electron PySCF, whose whole core relaxes, by 0.25 eV for P (7%; 6 molecules; 0.10 eV in the final-state part alone) and 0.04 eV for In (2%; 3 molecules; 0.08 eV in the final-state part alone). In tests on a few insulators and semiconductors, a line moved by 0.03 eV on average and 0.16 at most with the holes twice as far apart, at the same coverage (21 holes, in PBEsol); by 0.03 eV on average and 0.10 at most with a thicker slab (9 holes, in PBEsol); by 0.01 eV on average and 0.08 at most with a finer k-mesh (15 holes, in PBEsol); by 0.03 eV on average and 0.13 at most with a cutoff of 600 eV and exact projectors (9 holes, in r²SCAN). Between our thin slabs of one compound, the distance of the substrate's own lines from each other varies by up to about 0.4 eV (0.7 in SrTiO₃). A line also depends on its structure: bonds 0.02 Å shorter moved one molecule's Hf 4f by 0.22 eV.", "substrate": {"about": "Its own lines are of a hole on one atom near the clean slab's middle, which is only 6 Å under its outermost atoms, moved by their initial-state shifts to the mean of that element's atoms there.", "binding_energy_eV": {"In 3d5/2": {"r²SCAN": 448.95, "HSE06": 448.94, "PBEsol": 448.87}, "P 2p3/2": {"r²SCAN": 133.17, "HSE06": 133.21, "PBEsol": 133.35}}, "standard_deviation_of_those_atoms'_levels_in_r²SCAN_eV": {"In": 0.14, "P": 0.01}, "electronic_permittivity_in_the_slab's_middle_in_r²SCAN": 9.8}, "lines": [{"line": "P 2p3/2", "atom": "P1", "which_is": "P bonded to H, P and 2 In", "atoms_like_it_with_itself": 4, "bond_lengths_ang": {"H": [1.42], "P": [2.24], "In": [2.64, 2.64]}, "height_over_the_clean_face's_outermost_heavy_atom_ang": -0.4, "binding_energy_eV": {"r²SCAN": 134.31, "HSE06": 134.33, "PBEsol": 134.34}, "shifts": [{"from": "the substrate's own line", "eV": {"r²SCAN": 1.15, "HSE06": 1.12, "PBEsol": 0.98}, "initial-state_part_in_r²SCAN_eV": 0.68, "final-state_part_in_r²SCAN_eV": 0.47}], "in_r²SCAN": {"bader_charge_without_and_with_the_hole_e": [0.07, -0.46], "correction_for_the_hole's_images_already_included_eV": 2.48}}, {"line": "In 3d5/2", "atom": "In2", "which_is": "In bonded to 4 P", "atoms_like_it_with_itself": 8, "bond_lengths_ang": {"P": [2.54, 2.57, 2.61, 2.64]}, "height_over_the_clean_face's_outermost_heavy_atom_ang": -1.6, "binding_energy_eV": {"r²SCAN": 449.04, "HSE06": 449.05, "PBEsol": 448.93}, "shifts": [{"from": "the substrate's own line", "eV": {"r²SCAN": 0.09, "HSE06": 0.11, "PBEsol": 0.06}, "initial-state_part_in_r²SCAN_eV": -0.01, "final-state_part_in_r²SCAN_eV": 0.1}], "in_r²SCAN": {"bader_charge_without_and_with_the_hole_e": [0.89, 1.0], "correction_for_the_hole's_images_already_included_eV": 2.43}}, {"line": "P 2p3/2", "atom": "P3", "which_is": "P bonded to P and 2 In", "atoms_like_it_with_itself": 4, "bond_lengths_ang": {"P": [2.24], "In": [2.56, 2.57]}, "height_over_the_clean_face's_outermost_heavy_atom_ang": 0.0, "binding_energy_eV": {"r²SCAN": 133.42, "HSE06": 133.46, "PBEsol": 133.55}, "shifts": [{"from": "the substrate's own line", "eV": {"r²SCAN": 0.25, "HSE06": 0.25, "PBEsol": 0.2}, "initial-state_part_in_r²SCAN_eV": 0.04, "final-state_part_in_r²SCAN_eV": 0.21}], "in_r²SCAN": {"bader_charge_without_and_with_the_hole_e": [-0.49, -0.66], "correction_for_the_hole's_images_already_included_eV": 2.45}}], "agreement_of_the_functionals": {"shifts_whose_sign_they_agree_on": 2, "shifts_whose_sign_they_disagree_on": 0, "other_shifts_within_0.1_eV_of_zero_in_one_or_more": 1, "their_mean_span": "0.09 eV, or 18% of the shifts' mean size"}, "structure": {"about": "In Å, with z along the outward normal. The atoms with lines are numbered, and the slab's nearest atoms follow.", "cell_ang": [[11.772, 0.0, 0.0], [0.0, 11.772, 0.0], [0.0, 0.0, 24.0]], "atoms": ["P1 0.00 0.00 0.00", "In2 -3.74 -4.92 -1.19", "P3 3.05 2.80 0.36", "H 0.35 -0.31 1.34", "P -1.56 1.57 0.36", "P 1.49 4.37 0.00", "P -5.14 -3.70 -2.92", "In 4.91 3.73 -1.15", "In 2.15 0.97 -1.19", "P -2.84 -3.08 0.36", "P -2.20 -6.64 -2.39", "In -0.98 -2.16 -1.15", "P -5.89 -5.88 0.00", "H 1.15 4.68 1.34", "H -5.54 -6.20 1.33"]}, "run_times": ["the ground state of a slab in VASP, in PBEsol and then r²SCAN, with its answer to a field (80 atoms): 1,302 s on 16 vCPUs (AMD EPYC).", "the ground state of a slab in VASP, in PBEsol and then r²SCAN and then HSE06 (80 atoms): 2,672 s on 16 vCPUs (AMD EPYC).", "a core hole of a slab in VASP, in PBEsol and then r²SCAN, 5 runs (80 atoms): 331 to 557 s each on 16 vCPUs (AMD EPYC).", "a core hole of a slab in VASP, in PBEsol and then r²SCAN and then HSE06, 5 runs (80 atoms): 944 to 1,576 s each on 16 vCPUs (AMD EPYC, Intel Xeon)."]}